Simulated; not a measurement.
{"fragment": "SiH2Cl2", "formula": "SiH2Cl2", "covered_by": "Cl*, 8 in the cell, or 6.9 a nm²", "face": "NiSi(111)", "about": "Part of a network of reactions for the thermal atomic layer deposition of NiSi on itself. The slab was cut from the crystal at rev-vdW-DF2's lattice (a = 5.156, b = 3.364, c = 5.600 Å), and is 8.2 Å thick, with its lowest 57% of atoms held and Ni and Si outermost. In rev-vdW-DF2 it had the lowest surface energy, by only 1 to 3%, of 39 endings of 9 low-index faces that aren't polar, each in its smallest cell, at chemical potentials midway between those of the film's equilibria with its two neighbouring solids. In rev-vdW-DF2's tests of this slab with Cl, CO and an adatom, a finer k-mesh than the energies' moved an energy of adsorption by up to 0.01 eV (0.8%), a wider cell (where the site was the same) by 0.009 eV (0.7%), and more held layers by 0.03 eV (2.3%), where the percentages are of those energies' mean size.", "method": "Plane-wave PAW DFT in our DFT code. rev-vdW-DF2 made the structures and vibrations, from starts that learned potentials proposed, and r²SCAN+rVV10, optB88-vdW and RPBE are single points on those structures. optB88-vdW is close kin to rev-vdW-DF2, so their agreement shows little. RPBE has no dispersion, so it binds large fragments too weakly, to the slab and to each other. A star marks what is adsorbed. Energies are electronic, with no zero-point energy unless they say so. PET-MAD ran with D3 dispersion. The slab is Ni42Si48, with its lowest 51 atoms held, in a cell of 1.16 nm² by 27.5 Å, with a dipole correction. Its k-mesh is 2×2 shifted for structures and 3×3 shifted for energies, which are extrapolated from a Gaussian smearing of 0.2 eV. Each energy had a search for lower electronic states. rev-vdW-DF2's also tested for a magnet, and the other methods have spin only where it found one. In a bond or a structure the slab's atoms are marked (s) and the layer's (l), and z is from the slab's highest atom under the layer alone. Atoms count as bonded within 1.22 times the sum of their covalent radii plus 0.1 Å, and hollows of different stacking aren't told apart. Wavenumbers are with the slab held still, so by the reduced mass the stretch of a bond to one of its atoms is too low, by up to about half where that atom is much the lighter. The layer is held still too, so the stretch of a heavy atom's bond to one of its light atoms can be several times too low. The layer's copies are spectators, and whatever the equation names is added to them. Every structure has that same count, which stay whole on the slab but are arranged anew, and its energy is taken against the layer alone, as its own search arranged it, which needn't be the lowest way. What is added can squeeze the spectators into the rest of a small cell, which can cost more than on a wide face at this coverage. Only a metal atom that is added, bare or in a complex, may bond to spectators, and not if one of its ligands is their like. Any other bond to one counts as another species, and so as another step. Whether such a layer would form, or last at a process's temperature, isn't tested here.", "the_layer_alone_in_rev-vdW-DF2": {"copies_by_their_bonds": {"Cl to 1 Si": 6, "Cl to 1 Ni and 1 Si": 2}}, "known_errors": ["Against 9 binding energies of H, O and small molecules on Ru, Rh and Ir, derived from measurements, the mean absolute error was 0.33 eV (29% of the mean size) in rev-vdW-DF2, 0.49 (43%) in r²SCAN+rVV10, 0.33 (29%) in optB88-vdW and 0.29 (25%) in RPBE. In rev-vdW-DF2, all of them were too strong. RPBE's error is mostly that of NH₃ and two alkanes, which it binds too weakly or not at all. In rev-vdW-DF2, 7 differences between them of over 0.2 eV (0.61 on average) were 25% off, and 100% had the right sign. So rev-vdW-DF2 missed our pass mark (0.2 eV and 25%, with differences under 50% off and 85% right in sign). Trends between faces are barely tested. No measured case had a halogen, a precursor or a large ligand, or was on Mo or a compound.", "That check is of clean faces. Among spectators only two values were checked, water's binding among O on Ru and CO's barrier to burning among O on Rh (with 0.44 of a layer, against the measured 0.5), and the mean absolute error was 0.18 eV (20% of the mean size) in rev-vdW-DF2, 0.33 (37%) in r²SCAN+rVV10, 0.18 (21%) in optB88-vdW and 0.27 (30%) in RPBE. These are too few for a pass.", "A lower arrangement may exist. A fragment that is no step's reactant has seldom had such a start.", "Of 161 random states and tops on covered faces, a search twice as long from another seed found one lower by over 0.1 eV for 29 (18%), by 1.12 eV at most, and only a higher one for 25. It found one for 1 of the 2 that had none.", "In 14 random cases with no spin in the narrower cells, VASP's r²SCAN+rVV10 gave the saddles' heights over their two ends within 0.008 eV of this program's on average (1.0% of their mean size), and 0.04 eV at worst."], "search": "The learned potential PET-MAD relaxed 56 starts, and then 32 changes to the lowest. The starts brought the free molecule down onto the layer or into a hole in it, or took its poses from the clean face, so a lower form may lie behind a barrier. Another learned potential relaxed the lowest again. DFT relaxed 5 of the proposed structures.", "reaction": "SiH2Cl2(g) → SiH2Cl2*", "its_energy_eV": {"covered": {"rev-vdW-DF2": -0.37, "r²SCAN+rVV10": -0.38, "optB88-vdW": -0.5, "RPBE": 0.2, "range": "0.70 eV, 193% of their mean size (0.13 eV without RPBE)", "signs": "differ, but only by RPBE's"}, "clean": {"rev-vdW-DF2": -0.4, "r²SCAN+rVV10": -0.42, "optB88-vdW": -0.49, "RPBE": 0.21}}, "rise_from_the_clean_face_eV": {"rev-vdW-DF2": 0.03, "r²SCAN+rVV10": 0.04, "optB88-vdW": -0.01, "RPBE": 0.0, "range": "0.05 eV, of values near zero (0.05 eV without RPBE)", "signs": "too near zero to tell"}, "in_rev-vdW-DF2": {"bonded": "it lies clear of the slab", "bonded_on_the_clean_face": "no bond to the slab", "bonds_to_the_slab_Å": "none, and the nearest contact is 2.90 Å", "own_bonds_Å": {"Cl1–Si2": 2.06, "Si2–H3": 1.48, "Si2–H4": 1.49, "Si2–Cl5": 2.06}, "bader_charge_e": -0.01, "bader_charges_e": {"Cl1": -0.74, "Si2": 2.74, "H3": -0.63, "H4": -0.64, "Cl5": -0.74}, "work_function_eV": {"the_layer_alone": 5.57, "with_it": 5.74}, "wavenumbers_cm-1": "9 31 34 40 45 113 177 495 554 595 699 832 901 2154 2217", "to_the_nearest_spectators_Å": ["Cl1–Cl(l) 3.64", "Si2–Cl(l) 3.65", "Cl5–Cl(l) 3.68"], "structure_Å": "Cl1 0.00 0.00 4.61; Si2 -0.09 1.93 3.89; H3 -1.34 2.55 4.37; H4 0.02 1.87 2.41; Cl5 1.50 3.03 4.60; Cl(l) 1.96 -1.26 1.81; Cl(l) -1.31 4.85 2.07; Cl(l) 3.76 1.67 2.03"}, "run_times": ["a search for a fragment's layers with the learned potential PET-MAD (106 atoms): 2,197 s on 16 vCPUs (AMD EPYC).", "anneals by molecular dynamics, and relaxations with a learned potential, and not DFT (98 atoms): 112 s on one shared H100.", "relaxations with a learned potential, and not DFT, 2 runs (98 to 103 atoms): 1 to 3 s each on one shared H100.", "rev-vdW-DF2 relaxation of a slab in our DFT code, 10 runs (98 to 103 atoms): 70 to 529 s each on 16 vCPUs (AMD EPYC, Intel Xeon).", "rev-vdW-DF2 single point on a slab in our DFT code, with a search for lower electronic states, 4 runs (98 to 103 atoms): 77 to 600 s each on 16 vCPUs (AMD EPYC, Intel Xeon).", "a search for a fragment's poses with the learned potential PET-MAD (95 atoms): 630 s on 16 vCPUs (AMD EPYC).", "a search for a fragment's poses among spectators with the learned potential PET-MAD (103 atoms): 252 s on 16 vCPUs (AMD EPYC).", "r²SCAN+rVV10 single point on a slab in our DFT code, with a search for lower electronic states, 2 runs (98 to 103 atoms): 129 to 385 s each on 16 vCPUs (AMD EPYC, Intel Xeon).", "optB88-vdW single point on a slab in our DFT code, with a search for lower electronic states, 2 runs (98 to 103 atoms): 79 to 130 s each on 16 vCPUs (AMD EPYC, Intel Xeon).", "RPBE single point on a slab in our DFT code, with a search for lower electronic states, 2 runs (98 to 103 atoms): 84 to 85 s each on 16 vCPUs (Intel Xeon).", "rev-vdW-DF2 force constants of an adsorbate by finite differences in our DFT code (103 atoms): 476 s on 16 vCPUs (AMD EPYC)."]}